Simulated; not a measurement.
{"formula": "C8H22I6N2", "space_group": "P-1", "property": "orbital make-up of the electronic states", "method": {"name": "r²SCAN+rVV10, with Löwdin's projections of the states", "program": "our DFT code", "known_error": "In our tests on 61 crystals, our DFT code and VASP agreed within 0.05 eV on a centre and 1 point on a share nine times in ten, but another choice of orbitals often changes a share by 10 to 60% of itself, and typically moves a centre by 0.1 eV, or by 0.3 for an early metal's d and 0.7 for a metal's p."}, "notes": ["Our DFT code projects the states on free atoms' orbitals, made orthogonal by Löwdin's method, and our own script averages over energy, so counts and shares are approximate.", "A shell's centre is the mean energy of the middle 80% of its filled states, over all its element's atoms, and its marks are the means around their 10% and 90% points. Its count includes its share of the bonds, so a formally empty shell has one too.", "Energies are from the valence-band top, and states are counted down to −12 eV. A shell may have gaps between its marks, so its centre is a mean and needn't be a level. Weight in a distant band can pull a mark far out, and the centre too.", "The shares of the highest filled and the lowest empty state are means over any states that are degenerate with them. Those within 0.3 eV can differ, since a flatter band nearby can outweigh that state.", "The rest of the states lies in shells that aren't named, such as most elements' outer s, or in no orbital, as between the atoms.", "These states are calculated without spin–orbit coupling, which would split I 5p.", "The remaining notes are on the crystal's structure and ground state.", "With spin–orbit coupling a gap in r²SCAN+rVV10 is usually too narrow, so it needn't be nearer the real one than the gap without."], "caution": "Some of these results are doubtful; see the notes after them.", "structure": {"cell": {"a": 6.18, "b": 7.014, "c": 12.406, "alpha": 76.51, "beta": 77.55, "gamma": 83.29}, "sites": [["C", "2i", 0.0006, 0.0571, 0.4398], ["C", "2i", 0.1993, 0.8483, 0.7231], ["C", "2i", 0.2106, 0.9581, 0.6011], ["C", "2i", 0.4063, 0.8606, 0.7668], ["H", "2i", 0.0234, 0.2123, 0.434], ["H", "2i", 0.0552, 0.9079, 0.777], ["H", "2i", 0.1437, 0.0017, 0.3833], ["H", "2i", 0.174, 0.6935, 0.7302], ["H", "2i", 0.2369, 0.1132, 0.5932], ["H", "2i", 0.2443, 0.8088, 0.9362], ["H", "2i", 0.3496, 0.6046, 0.894], ["H", "2i", 0.3538, 0.8976, 0.5471], ["H", "2i", 0.4349, 1.0115, 0.7662], ["H", "2i", 0.4465, 0.2061, 0.2806], ["H", "2i", 0.5162, 0.7516, 0.9215], ["N", "2i", 0.3794, 0.7493, 0.8871], ["I", "2i", 0.121, 0.6512, 0.2194], ["I", "2i", 0.198, 0.2434, 0.9536], ["I", "2i", 0.4018, 0.5751, 0.379]], "relaxed_in": "r²SCAN+rVV10", "starting_structure": "a measured one from the Crystallography Open Database"}, "values": {"filled_shells": {"C 2p": {"electrons_per_atom": 3.1, "centre_eV": -4.56, "lower_mark_eV": -8.5, "upper_mark_eV": -2.0}, "H 1s": {"electrons_per_atom": 0.7, "centre_eV": -5.48, "lower_mark_eV": -9.8, "upper_mark_eV": -2.2}, "N 2p": {"electrons_per_atom": 3.8, "centre_eV": -8.49, "lower_mark_eV": -10.1, "upper_mark_eV": -5.8}, "I 5p": {"electrons_per_atom": 5.2, "centre_eV": -1.29, "lower_mark_eV": -3.5, "upper_mark_eV": -0.2}}, "shares_within_0.3_eV_of_the_valence_band_top_percent": {"I 5p": 98, "C 2p": 1, "the rest": 1}, "shares_within_0.3_eV_of_the_conduction_band_bottom_percent": {"I 5p": 91, "H 1s": 2, "N 2p": 1, "the rest": 6}, "shares_of_the_highest_filled_state_percent": {"I 5p": 98, "C 2p": 1, "the rest": 1}, "shares_of_the_lowest_empty_state_percent": {"I 5p": 90, "H 1s": 2, "N 2p": 1, "the rest": 7}}, "ground_state": {"method": "r²SCAN+rVV10", "program": "our DFT code", "energy_above_hull_meV_per_atom": 42, "magnetic_order": "none"}, "notes_on_the_results": {"notes": ["What a shell has below the lowest energy that is counted, as in the 2s bands of N, O and F, is left out, so its count can be short. That limit may run through a band here, so the marks and centres of N 2p may depend on it.", "The remaining notes are on the crystal's structure and ground state.", "In our tests on crystals of molecules, so narrow a gap in r²SCAN+rVV10 was typically 25 to 40% narrower than HSE06's, which may itself be too narrow."]}, "run_times": {"this_property": ["Our DFT code, r²SCAN+rVV10 single point with density of states (38 atoms, 48 k-points, 360-point k-mesh for the density of states): 93 s on 16 vCPUs (AMD EPYC)."]}}